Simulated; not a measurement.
{"formula": "InSbTe3", "space_group": "P2_1/m", "property": "relaxed structure and formation energy", "method": {"name": "r²SCAN+rVV10", "program": "dft", "known_error": "On layered crystals in our tests, it missed measured formation enthalpies by 0.08 eV per atom and volumes by 1.9% on average. Its competing phases and elements may have used any of our builds. Put on one zero, their energies agreed within 0.13 meV per atom in nine of ten, but about one magnetic run in fifty ended in another state."}, "notes": ["The values with spin–orbit coupling rest on a further run, with no atom moved. All the others leave it out.", "The hull is built from a list of measured and predicted phases of these elements, in the same method. Most of those were relaxed by a learned potential and then loosely by DFT, which in a few left the potential's cell as it was.", "A label such as Te1 counts that element's sites, in the structure's order.", "The formation energy is relative to fcc In, rhombohedral Sb and trigonal Te."], "caution": "Some of these results are doubtful; see the notes after them.", "values": {"formation_energy_eV_per_atom": -0.261, "energy_above_hull_meV_per_atom": 13, "cohesive_energy_eV_per_atom": 2.85, "band_gap_eV": 0.0, "states_at_fermi_level_per_eV_per_atom": 0.08, "unenhanced_sommerfeld_coefficient_mJ_per_K2_per_mol_of_atoms": 0.2, "density_g_per_cm3": 6.36, "volume_Å3_per_atom": 32.33, "magnetic_order": "none", "formation_energy_with_spin_orbit_eV_per_atom": -0.255, "band_gap_with_spin_orbit_eV": 0.0, "states_at_fermi_level_with_spin_orbit_per_eV_per_atom": 0.09, "dimensions_of_bonding": 2, "is_polar": false, "nearest_neighbours_Å": {"Sb–Te": 2.91, "In–Te": 2.93}, "neighbours": {"In": "6 Te at 2.93 to 3.09 Å [InTe₆ octahedron, angles 83 to 93°]", "Sb": "6 Te at 2.91 to 3.24 Å [SbTe₆ octahedron, uneven bonds, angles 83 to 93°]", "Te1": "1 Sb at 2.91 Å and 2 In at 2.93 Å", "Te2": "2 Sb at 2.94 Å and 1 In at 2.98 Å", "Te3": "3 In (2 at 3.06 and 1 at 3.09 Å) and 3 Sb (2 at 3.20 and 1 at 3.24 Å)"}, "lowest_mixture_of_other_formulas": [{"formula": "In2Te3", "space_group": "Cc", "share_of_atoms": 0.5, "formation_energy_eV_per_atom": -0.42, "structure_is_from": "our own calculations"}, {"formula": "Sb2Te3", "space_group": "R-3m", "share_of_atoms": 0.5, "formation_energy_eV_per_atom": -0.128, "structure_is_from": "the Materials Project"}], "energy_above_that_mixture_meV_per_atom": 13}, "structure": {"cell": {"a": 7.307, "b": 4.265, "c": 10.374, "beta": 89.34}, "sites": [["In", "2e", 0.0833, 0.25, 0.1871], ["Sb", "2e", 0.4122, 0.25, 0.8083], ["Te", "2e", 0.0808, 0.25, 0.6554], ["Te", "2e", 0.4186, 0.25, 0.3479], ["Te", "2e", 0.7631, 0.25, -0.0044]], "relaxed_in": "r²SCAN+rVV10", "before_relaxation": {"source": "a calculated one from the Alexandria database", "space_group": "P2_1/m", "cell": {"a": 7.234, "b": 4.418, "c": 11.726, "beta": 97.34}, "sites": [["In", "2e", 0.0305, 0.25, 0.2465], ["Sb", "2e", 0.4302, 0.25, 0.8315], ["Te", "2e", 0.1291, 0.25, 0.6386], ["Te", "2e", 0.4135, 0.25, 0.3151], ["Te", "2e", 0.7771, 0.25, 0.04]]}}, "notes_on_the_results": {"notes": ["DFT reaches this structure both by itself and after a learned potential has taken the relaxation's first steps. No distortion of lower symmetry was looked for, except any that an order of spins or orbitals brings, so the crystal may be unstable against one.", "The states at the Fermi level are averaged over about 0.1 eV. Its bands overlap so little that this average may be what gives it most of them, so they and the Sommerfeld coefficient are only rough.", "The crystal's relaxation moved far from the starting structure.", "Through its 6 Te, In shares edges with 4 In and 5 Sb, and corners with 3 Sb. Through its 6 Te, Sb shares edges with 5 In and 4 Sb, and corners with 3 In.", "The strongest bonds, judged by their lengths, form layers, and the shortest contact between those is Te–Te at 4.00 Å.", "Another structure of this formula, one built by analogy with a form of InSbS₃, in space group Pnma, lies 23 meV per atom above the crystal.", "No moments survive from a start with parallel spins.", "It has no gap, as the valence and conduction bands overlap, by at least 0.16 eV.", "With spin–orbit coupling it has no gap, as the valence and conduction bands overlap by at least 0.15 eV. Without it there is none, as they overlap by at least 0.16 eV. The two overlaps come from different k-points, so a change in them needn't all be the coupling's.", "Its bands, in r²SCAN+rVV10, touch or overlap only slightly, and that functional can close a real gap."]}, "run_times": {"relaxation_and_ground_state": ["The learned potential PET-MAD, first guess at the structure, which DFT may not use (10 atoms): 12 s on 4 vCPUs (Intel Xeon).", "r²SCAN+rVV10 single point, 4 runs (10 atoms): from 8 s (36 k-points, light settings) to 18 s (30 k-points, spin-polarised) on 4 vCPUs (AMD EPYC), summing to 54 s.", "r²SCAN+rVV10 relaxation, 5 runs (10 atoms): from 9 s (36 k-points, 5 steps) to 22 s (280 k-points, 6 steps) on 16 vCPUs (AMD EPYC), summing to 73 s.", "r²SCAN+rVV10 single point with band energies, 3 runs (10 atoms, 144 k-points): from 6 s (bands at 19 k-points) to 15 s (bands at 222 k-points) on 16 vCPUs (AMD EPYC), summing to 30 s.", "r²SCAN+rVV10 single point with density of states (10 atoms, 72 k-points, 576-point k-mesh for the density of states): 18 s on 16 vCPUs (AMD EPYC).", "r²SCAN+rVV10+SOC single point with density of states (10 atoms, 72 k-points, 576-point k-mesh for the density of states): 3.3 min on 16 vCPUs (AMD EPYC).", "r²SCAN+rVV10+SOC single point with band energies (10 atoms, 72 k-points, bands at 14 k-points): 19 s on 16 vCPUs (AMD EPYC).", "Together these used 95 vCPU-minutes."]}}